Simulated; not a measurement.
{"material": "TaN", "space_group": "P-62m (189)", "method": "Plane-wave PAW DFT in our DFT code, on a perfect, fully ordered crystal, which may really be disordered, or stable only at another pressure or temperature. The main method, r²SCAN, relaxed it at 0 K within its space group, and searched its primitive cell for a lower electronic or magnetic state. Its Fermi surface is in r²SCAN, PBEsol, LAK (the meta-GGA of Lebeda, Aschebrock and Kümmel), HSE06 and r²SCAN with spin–orbit coupling, all from that structure and any moments, with no further search. Spin–orbit coupling is left out unless it's named. The interpolated bands were cut into sheets at a row of energies, for a thermal mean at 295 K, and Chambers's formula was summed over the electrons' semiclassical orbits on them, without magnetic breakdown. Except in any section on phonons, the scattering isn't calculated. Every state is assumed to have either the same mean free path λ or the same relaxation time, whose size then cancels from the weak-field Hall coefficient.", "definitions": "The Hall tensor R is that of E = (R B) × J, and is negative for electrons. Its mean is a third of its trace. The Hall density is 1/|eR|, from that mean, and counts the carriers only for a single round pocket. ρλ is the resistivity times an equal path, and its mean is that of the mean conductivity. The Hall mobility is the size of the mean R over the mean resistivity, so in an anisotropic metal it mixes directions. It's left out where the anisotropy is extreme, or puts it above the mobility for every choice of axes. The ballistic conductance is per area of the named plane. x lies along a, y in the plane of a and b, and z at right angles to both.", "tests": "Our tests, as shares of a Hall tensor's largest component (or of 0.5e-10 m³/C, if that is more), for assumed scattering: in the main method, finer meshes and sheets moved about 4,000 metals' tensors at 0 K by a median 0.3%, about one in 100 by over 10%, and the worst by 56%. Our own sum over the triangles stands in for the orbits where the usual sheets failed, where ρλ differs over tenfold between directions, or where the tensors at 0 and 295 K lie very far apart. In PBEsol, VASP with BoltzTraP2 repeated 131 cells of up to 8 atoms within a median 2.5% for equal paths and 5% for equal times, though a tenth were over about 20% off, and the worst 73%. The finer settings moved the mean transverse magnetoresistance at 100 T nm by a median 0.3% of itself and up to 20%, where it's over 0.001%. HSE06's k-mesh is twice as coarse as the others', and neither it nor the phonons' meshes were tested.", "lab_check": "Our Hall coefficients missed their lab check, which was fixed beforehand for equal paths. In 15 nonmagnetic compounds at room temperature, two of them silicides and none an aluminide, the main method's differed from the measured ones by a median 59%, with one sign wrong, and 5 of 14 elements' signs were wrong too. For equal times the compounds' differed by 57%, with no sign wrong. With the phonons' own scattering they differed by 39%, with no sign wrong, in the 14 that gave a value. Most of the measurements are of films or were read off figures, and three doubtful ones were left out. Other studies of three of our worst misses, which we looked for only afterwards, differ from those used by up to tenfold and lie nearer to ours, so these figures may overstate our errors up to twofold.", "series": ["The N–Ta system: Hall coefficients"], "doubts": ["Some of these results are doubtful; see the notes after them."], "with_the_phonons'_scattering": {"method": "The linearised Boltzmann equation was solved at 295 K, at each functional's own 0 K lattice and without spin–orbit coupling, with harmonic phonons and their couplings from density-functional perturbation theory. It leaves out thermal expansion, anharmonicity, defects and all other scattering. The mean free path is ρλ over the resistivity, averaged over three axes.", "by_method": {"r²SCAN": {"Hall_coefficient_1e-10_m3_C": {"field along a": 4.66, "field along c": -5.29, "mean": 1.34}, "resistivity_uohm_cm": {"along a": 11.1, "along c": 11.6, "mean": 11.3}, "mean_free_path_nm": 32.1, "Hall_mobility_cm2_V_s": 12.0, "cell_lengths_A": [5.201, 5.201, 2.909]}}, "the_resistivity's_lab_check": "This method missed its lab check. At room temperature the main method differed from the measured phonon-limited resistivities of 10 compounds by a factor of 1.6 on average (7 too low). Studies of one compound can differ by 70%. It differed from 16 less certain values, most of which include defects' resistance, by a factor of 1.9 on average (15 too low)."}, "Hall_coefficient_at_295_K_for_assumed_scattering_1e-10_m3_C": {"r²SCAN": {"equal_mean_free_paths": {"field along a": -0.528, "field along c": -3.18, "mean": -1.41}, "equal_relaxation_times": {"field along a": 5.7, "field along c": -2.18, "mean": 3.07}}, "PBEsol": {"equal_mean_free_paths": {"field along a": -0.848, "field along c": -2.51, "mean": -1.4}, "equal_relaxation_times": {"field along a": 5.45, "field along c": -0.885, "mean": 3.34}}, "LAK": {"equal_mean_free_paths": {"field along a": -0.122, "field along c": -3.89, "mean": -1.38}, "equal_relaxation_times": {"field along a": 5.92, "field along c": -3.36, "mean": 2.83}}, "HSE06": {"equal_mean_free_paths": {"field along a": -0.148, "field along c": -3.84, "mean": -1.38}, "equal_relaxation_times": {"field along a": 6.07, "field along c": -3.02, "mean": 3.04}}, "r²SCAN with spin–orbit coupling": {"equal_mean_free_paths": {"field along a": -0.543, "field along c": -3.18, "mean": -1.42}, "equal_relaxation_times": {"field along a": 5.62, "field along c": -1.74, "mean": 3.17}}}, "its_mean_for_equal_paths": {"sign": "All 5 methods with a value have it negative, though they share that assumption.", "range_across_methods_1e-10_m3_C": 0.04, "as_percent_of_their_mean_size": 2.9, "equal_times_give_the_opposite_sign_in": ["r²SCAN", "PBEsol", "LAK", "HSE06", "r²SCAN with spin–orbit coupling"]}, "by_band_in_r²SCAN_for_equal_paths": {"about": "The bands near the Fermi level, upwards in energy, but for those with next to no part. Two that a screw axis sticks together on a face of the zone count as one.", "bands": [{"percent_of_the_conductivity": 46.1, "part_of_the_mean_Hall_coefficient_1e-10_m3_C": 6.54}, {"percent_of_the_conductivity": 53.9, "part_of_the_mean_Hall_coefficient_1e-10_m3_C": -7.95}]}, "magnetoresistance": {"about": "The rise of the resistivity in a field, in % and to no finer than 0.001, for equal paths. It depends only on the field times the path. A mean is over fields and currents along x, y and z. These values have no lab check.", "transverse_mean": {"r²SCAN": {"100 T nm": 0.35, "1000 T nm": 23.0}, "PBEsol": {"100 T nm": 0.36, "1000 T nm": 23.0}, "LAK": {"100 T nm": 0.34, "1000 T nm": 23.0}, "HSE06": {"100 T nm": 0.33, "1000 T nm": 23.0}, "r²SCAN with spin–orbit coupling": {"100 T nm": 0.35, "1000 T nm": 23.0}}, "longitudinal_mean": {"r²SCAN": {"100 T nm": 0.032, "1000 T nm": 1.4}, "PBEsol": {"100 T nm": 0.035, "1000 T nm": 1.5}, "LAK": {"100 T nm": 0.026, "1000 T nm": 1.1}, "HSE06": {"100 T nm": 0.025, "1000 T nm": 1.1}, "r²SCAN with spin–orbit coupling": {"100 T nm": 0.032, "1000 T nm": 1.3}}, "in_r²SCAN_at_100_T_nm": {"field along x": {"current along x": 0.045, "current along y": 0.25, "current along z": 0.49}, "field along y": {"current along x": 0.25, "current along y": 0.043, "current along z": 0.49}, "field along z": {"current along x": 0.31, "current along y": 0.31, "current along z": 0.007}}}, "Fermi_surface": {"r²SCAN": {"rho_lambda_1e-16_ohm_m2": {"along a": 34.7, "along c": 39.4, "mean": 36.2}, "mean_speed_1e5_m_s": 7.76, "ballistic_conductance_1e15_S_m2": {"(0001)": 0.175, "(10-10)": 0.196, "(11-20)": 0.206, "(10-11)": 0.202}}, "PBEsol": {"rho_lambda_1e-16_ohm_m2": {"along a": 33.2, "along c": 36.5, "mean": 34.3}, "mean_speed_1e5_m_s": 7.37, "ballistic_conductance_1e15_S_m2": {"(0001)": 0.188, "(10-10)": 0.205, "(11-20)": 0.216, "(10-11)": 0.214}}, "LAK": {"rho_lambda_1e-16_ohm_m2": {"along a": 36.6, "along c": 42.9, "mean": 38.4}, "mean_speed_1e5_m_s": 7.96, "ballistic_conductance_1e15_S_m2": {"(0001)": 0.163, "(10-10)": 0.187, "(11-20)": 0.195, "(10-11)": 0.189}}, "HSE06": {"rho_lambda_1e-16_ohm_m2": {"along a": 36.5, "along c": 43.2, "mean": 38.5}, "mean_speed_1e5_m_s": 8.84, "ballistic_conductance_1e15_S_m2": {"(0001)": 0.162, "(10-10)": 0.187, "(11-20)": 0.195, "(10-11)": 0.188}}, "r²SCAN with spin–orbit coupling": {"rho_lambda_1e-16_ohm_m2": {"along a": 34.9, "along c": 39.1, "mean": 36.2}, "mean_speed_1e5_m_s": 7.6, "ballistic_conductance_1e15_S_m2": {"(0001)": 0.177, "(10-10)": 0.196, "(11-20)": 0.205, "(10-11)": 0.202}}}, "at_0_K": {"Hall_coefficient_1e-10_m3_C": {"r²SCAN": {"equal_mean_free_paths": {"field along a": -0.522, "field along c": -3.2, "mean": -1.41}, "equal_relaxation_times": {"field along a": 5.72, "field along c": -2.19, "mean": 3.08}}}, "largest_change_of_a_component_with_finer_meshes_and_sheets_in_r²SCAN": {"equal_mean_free_paths": {"1e-10_m3_C": 0.003, "percent_of_the_largest_component": 0.1}, "equal_relaxation_times": {"1e-10_m3_C": 0.01, "percent_of_the_largest_component": 0.2}}}, "copper_calculated_likewise": {"Hall_coefficient_at_295_K_1e-10_m3_C": {"with_the_phonons'_scattering": {"r²SCAN": -0.399, "PBEsol": -0.389, "RPBE": -0.477}, "equal_mean_free_paths": {"r²SCAN": -0.357, "PBEsol": -0.358, "LAK": -0.35, "HSE06": -0.375}, "equal_relaxation_times": {"r²SCAN": -0.452, "PBEsol": -0.453, "LAK": -0.444, "HSE06": -0.472}}, "transverse_magnetoresistance_at_100_T_nm_percent": {"r²SCAN": 0.027, "PBEsol": 0.027, "LAK": 0.027, "HSE06": 0.028}}, "structure_in_r²SCAN": {"conventional_cell": {"lengths_A": [5.2014, 5.2014, 2.909], "angles_deg": [90.0, 90.0, 120.0]}, "primitive_vectors_A": [[5.2014, 0.0, 0.0], [-2.6007, 4.5045, 0.0], [0.0, 0.0, 2.909]], "fractional_sites": [["Ta", 0.0, 0.0, 0.0], ["Ta", 0.3333, 0.6667, 0.5], ["Ta", 0.6667, 0.3333, 0.5], ["N", 0.3922, 0.0, 0.0], ["N", 0.0, 0.3922, 0.0], ["N", 0.6078, 0.6078, 0.0]]}, "notes_on_the_results": {"doubts": ["The mean Hall coefficient's sign depends on the scattering: r²SCAN's for equal paths is the opposite of that for equal times and the phonons' own scattering in r²SCAN, and so may be wrong.", "In r²SCAN its bands' parts of the mean Hall coefficient for equal paths nearly cancel, so unequal scattering could change even its sign."]}, "run_times": ["r²SCAN relaxation of the crystal, with a search for lower electronic states, in our DFT code (6 atoms): 57 s on 32 vCPUs (AMD EPYC).", "r²SCAN Fermi sheets at 295 K, with their orbits in a magnetic field, in our DFT code (6 atoms): 49 s on 16 vCPUs (Intel Xeon).", "r²SCAN Fermi sheets at 0 K, with their orbits in a magnetic field, in our DFT code, 2 runs (6 atoms): 41 to 47 s each on 16 vCPUs (AMD EPYC 9755, Intel Xeon).", "PBEsol Fermi sheets at 295 K, with their orbits in a magnetic field, in our DFT code (6 atoms): 18 s on 16 vCPUs (Intel Xeon).", "LAK Fermi sheets at 295 K, with their orbits in a magnetic field, in our DFT code (6 atoms): 18 s on 16 vCPUs (AMD EPYC).", "HSE06 Fermi sheets at 295 K, with their orbits in a magnetic field, in our DFT code (6 atoms): 64 s on 16 vCPUs (AMD EPYC).", "r²SCAN with spin–orbit coupling Fermi sheets at 295 K, with their orbits in a magnetic field, in our DFT code (6 atoms): 65 s on 16 vCPUs (Intel Xeon).", "r²SCAN phonons and their Hall coefficient, in our DFT code (6 atoms): 3,250 s on 32 vCPUs (Intel Xeon)."]}